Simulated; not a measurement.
{"reaction": "As(OEt)3 → AsH(OEt)2 + MeCHO", "what": "β-Hydride elimination from OEt in triethoxyarsine, in the gas", "ligands": {"OEt": "ethoxo"}, "about": "Each species is calculated as one uncharged molecule in vacuum, in its lowest form found, whatever its form in a real solid, liquid or vapour. Molecules are chosen to fill series, and some have never been made.", "series": ["β-Hydride elimination from OEt in M(OEt)3, in the gas", "β-Hydride elimination from X in AsX3, in the gas"], "method": {"program": "The DFT code, in Gaussian basis sets, with all electrons and scalar relativity (X2C).", "structures": "Shapes, conformers and spins were searched with the learned potential OrbMol-v2. The lowest few of each spin were then relaxed in PBE0-D3(BJ), which also gave the harmonic vibrations. That used x2c-TZVPPall on C and H, and the energies' basis on other atoms.", "energies": "Single points on those structures, each with a search for lower electronic states, in x2c-TZVPPall (quadruple zeta from K on) with added diffuse functions, and with no counterpoise correction. Open shells are unrestricted, and so is a singlet where that lowers it. Each species has the spin that is lowest in ωB97M-V, which is the main method. ωB97M(2) is a double hybrid.", "CCSD(T)": "On restricted Hartree–Fock orbitals, in x2c-TZVPPall, plus MP2's change on going to x2c-QZVPPall with added diffuse functions. Hf to Hg instead have cc-pwCVTZ-PP and cc-pwCVQZ-PP, with core potentials. The valence is correlated, with any shells just under it, and the rest is frozen. It isn't extrapolated to a complete basis.", "thermal_terms": "An ideal gas at 1 bar, of rigid rotors with PBE0-D3(BJ)'s unscaled harmonic vibrations. The entropy of modes under about 100 cm⁻¹ is damped by Grimme's formula. Only one conformer counts, so entropies and free energies of floppy molecules are rough. All the methods share these terms, and the spin–orbit shift.", "charges_and_bond_orders": "Intrinsic charges and spin populations come from the DFT code's own form of intrinsic atomic orbitals, and bond orders are Wiberg–Mayer indices in similar orbitals.", "spin_orbit_coupling": "Only degenerate radicals' first-order lowering is counted, from their PBE0 orbitals, or for a free atom from the DFT code's built-in PBE atom."}, "check_against_measurements": "This kind of step is unchecked, as the check had no such case. On 16 measured enthalpies of reductive elimination (of H2, CH4, SiH4 or a halogen, mostly from groups 13 and 14), ωB97M-V is off by a mean of 11 kJ/mol (3.7%), and passes the marks that were set beforehand.", "check_of_the_search": "Of 139 random reactions that were searched again, with 2.5 times the effort and other random starts, 0 of 263 species and 2 of 32 saddles came out over 4 kJ/mol lower. The largest fall in a barrier was 41 kJ/mol (13%). The reaction enthalpies moved by a mean of 0.1 kJ/mol (0.04%). That leaves out 1 whose repeat hadn't ended.", "products_less_reactants": {"enthalpy_at_298_K_kJ_per_mol": {"ωB97M-V": 105.4, "PBE0-D3(BJ)": 106.9, "r²SCAN-D4": 107.7, "ωB97M(2)": 107.6, "CCSD(T)": 104.8}, "agreement": "The 5 values agree on its sign. They span 3 kJ/mol, or 3% of ωB97M-V's.", "its_parts_kJ_per_mol": {"ωB97M-V electronic energy": 122.6, "spin–orbit shift": 0.0, "PBE0-D3(BJ) zero-point energy": -18.0, "heating to 298 K": 0.8}, "PBE0-D3(BJ)_entropy_at_298_K_J_per_mol_K": 175, "ωB97M-V_Gibbs_energy_at_1_bar_kJ_per_mol": {"298 K": 53, "500 K": 15, "700 K": -23}, "D3(BJ)_dispersion's_part_of_PBE0's_value_kJ_per_mol": 9.0}, "barrier": {"path": "One step, in the reactant's spin, in which a hydrogen moves from the ligand's β carbon to the centre, through a four-membered ring. No other mechanism was searched, and one may be faster.", "search": "It's the lowest found in 48 tries with the learned potential OrbMol-v2, refined in PBE0-D3(BJ). Only the potential's own saddle, which lies close by, was followed downhill to both sides.", "check_against_measurements": "This reaction counts as unchecked, as the check had too few cases like it. A check on 9 measured activation energies (of β-hydride elimination from alkyls of B, Al and Ga, and of the decay of SiH4, Si2H6 and GeH4) missed its marks, as only 5 gave a saddle in PBE0. With ωB97M-V added for such saddles, 9 of the same cases give one, and ωB97M-V is off by a mean of 10 kJ/mol (6.3%), and most on Si2H6, whose saddle lies under its products. Its changes between like molecules are 83% off, and too few are clear for a verdict.", "from_the_separate_reactants_to_the_saddle_without_tunnelling": {"enthalpy_at_298_K_kJ_per_mol": {"ωB97M-V": 210.6, "PBE0-D3(BJ)": 194.2, "r²SCAN-D4": 183.9, "ωB97M(2)": 213.0, "CCSD(T)": 213.6}, "agreement": "The 5 values agree on its sign. They span 30 kJ/mol, or 14% of ωB97M-V's.", "its_parts_kJ_per_mol": {"ωB97M-V electronic energy": 225.5, "spin–orbit shift": 0.0, "PBE0-D3(BJ) zero-point energy": -12.8, "heating to 298 K": -2.1}, "PBE0-D3(BJ)_entropy_at_298_K_J_per_mol_K": -19, "ωB97M-V_Gibbs_energy_at_1_bar_kJ_per_mol": {"298 K": 216, "500 K": 219, "700 K": 221}, "D3(BJ)_dispersion's_part_of_PBE0's_value_kJ_per_mol": -3.8}, "saddle_in_PBE0-D3(BJ)": {"imaginary_wavenumber_cm⁻¹": 332, "breaking": [{"bond": "C–H", "length_Å": 1.295, "order": 0.53}, {"bond": "As–O", "length_Å": 2.197, "order": 0.3}], "forming": [{"bond": "As–H", "length_Å": 1.804, "order": 0.31}], "moving_hydrogen's_intrinsic_charge_e": 0.01, "centre's_intrinsic_charge_e": 1.21, "atoms_Å": "As 0.000 0.000 0.000; C 1.996 2.111 -2.119; C 0.820 1.173 -1.992; O 1.065 -0.112 -1.918; H 2.741 1.893 -1.353; H 2.458 1.938 -3.095; H 1.695 3.158 -2.055; H -0.044 1.478 -2.613; H 0.309 1.553 -0.864; C -0.816 -2.764 -1.643; C -1.435 -1.424 -1.953; O -1.449 -0.557 -0.820; H -1.310 -3.236 -0.791; H -0.910 -3.428 -2.504; H 0.248 -2.650 -1.427; H -2.488 -1.532 -2.226; H -0.900 -0.946 -2.774; C -2.753 2.146 0.558; C -2.368 0.938 1.382; O -0.974 0.689 1.333; H -2.199 3.027 0.884; H -2.547 1.973 -0.500; H -3.820 2.352 0.665; H -2.610 1.103 2.436; H -2.917 0.056 1.042"}}, "rates": {"method": "Transition-state theory for this one path, with no tunnelling or recrossing. It's capped where the step or its reverse would outrun the collisions of hard spheres 5 Å across. It's the forward rate alone, in the high-pressure limit, so a small molecule at a reactor's pressure can be far slower, and a surface far faster. The rates aren't checked against measurements, and an error of 10 kJ/mol changes one 8-fold at 300 °C. The methods share their entropies, whose error can be tenfold too, and isn't in the spread.", "200 °C": {"log10_of_the_rate_per_s": {"ωB97M-V": -11.1, "PBE0-D3(BJ)": -9.3, "r²SCAN-D4": -8.2, "ωB97M(2)": -11.4, "CCSD(T)": -11.4}, "spread_across_methods_in_powers_of_ten": 3.3, "in_ωB97M-V": {"set_by": "the saddle", "ΔH_kJ_per_mol": 210, "log10_of_the_prefactor_of_exp(−ΔH/RT)_per_s": 12.1}}, "300 °C": {"log10_of_the_rate_per_s": {"ωB97M-V": -6.9, "PBE0-D3(BJ)": -5.4, "r²SCAN-D4": -4.5, "ωB97M(2)": -7.1, "CCSD(T)": -7.2}, "spread_across_methods_in_powers_of_ten": 2.7, "in_ωB97M-V": {"set_by": "the saddle", "ΔH_kJ_per_mol": 210, "log10_of_the_prefactor_of_exp(−ΔH/RT)_per_s": 12.2}}, "400 °C": {"log10_of_the_rate_per_s": {"ωB97M-V": -4.0, "PBE0-D3(BJ)": -2.7, "r²SCAN-D4": -1.9, "ωB97M(2)": -4.1, "CCSD(T)": -4.2}, "spread_across_methods_in_powers_of_ten": 2.3, "in_ωB97M-V": {"set_by": "the saddle", "ΔH_kJ_per_mol": 210, "log10_of_the_prefactor_of_exp(−ΔH/RT)_per_s": 12.3}}}, "species": [{"species": "As(OEt)3", "name": "triethoxyarsine", "formula": "C6H15AsO3", "spin": "singlet", "starts_relaxed": {"by the learned potential": 48, "by DFT, until clearly higher": 3}, "in_PBE0-D3(BJ)": {"bonds_to_the_centre": [{"ligand": "OEt", "count": 1, "distances_Å": {"As–O": 1.79}, "bond_order": 0.77, "relaxed_force_constant_N_per_m": 328, "ligand's_intrinsic_charge_e": -0.43}, {"ligand": "OEt", "count": 1, "distances_Å": {"As–O": 1.773}, "bond_order": 0.8, "relaxed_force_constant_N_per_m": 356, "ligand's_intrinsic_charge_e": -0.42}, {"ligand": "OEt", "count": 1, "distances_Å": {"As–O": 1.757}, "bond_order": 0.86, "relaxed_force_constant_N_per_m": 369, "ligand's_intrinsic_charge_e": -0.4}], "angles_degrees": {"O–As–O": [94, 97, 101]}, "centre's_charge_e": {"intrinsic": 1.24, "Bader": 1.8}, "dipole_moment_D": 1.46, "highest_filled_level_eV": -7.42, "orbital_gap_eV": 7.23, "zero_point_energy_kJ_per_mol": 556.2, "entropy_at_298_K_J_per_mol_K": 501, "strongest_harmonic_infrared_bands_[cm⁻¹,km/mol]": [[635, 116], [665, 108], [1078, 228], [1093, 245], [2992, 94]], "atoms_Å": "As 0.000 0.000 0.000; C 1.598 2.841 -2.347; C 1.202 2.234 -1.025; O 0.180 1.274 -1.243; H 1.990 2.077 -3.020; H 0.736 3.308 -2.825; H 2.368 3.603 -2.202; H 0.836 3.010 -0.342; H 2.076 1.769 -0.547; C -2.131 -2.335 -2.503; C -0.991 -1.431 -2.107; O -1.312 -0.819 -0.867; H -3.055 -1.763 -2.595; H -1.922 -2.811 -3.463; H -2.283 -3.114 -1.754; H -0.825 -0.659 -2.864; H -0.062 -2.011 -2.020; C -3.426 0.682 1.197; C -2.212 1.482 0.793; O -1.012 0.814 1.183; H -3.439 -0.275 0.675; H -3.422 0.494 2.272; H -4.338 1.228 0.946; H -2.209 1.664 -0.285; H -2.202 2.453 1.295"}}, {"species": "AsH(OEt)2", "name": "diethoxyarsine", "formula": "C4H11AsO2", "spin": "singlet", "starts_relaxed": {"by the learned potential": 32, "by DFT, until clearly higher": 3}, "in_PBE0-D3(BJ)": {"bonds_to_the_centre": [{"ligand": "H", "count": 1, "distances_Å": {"As–H": 1.535}, "bond_order": 0.93, "relaxed_force_constant_N_per_m": 260, "ligand's_intrinsic_charge_e": -0.06}, {"ligand": "OEt", "count": 1, "distances_Å": {"As–O": 1.778}, "bond_order": 0.83, "relaxed_force_constant_N_per_m": 348, "ligand's_intrinsic_charge_e": -0.4}, {"ligand": "OEt", "count": 1, "distances_Å": {"As–O": 1.788}, "bond_order": 0.82, "relaxed_force_constant_N_per_m": 345, "ligand's_intrinsic_charge_e": -0.42}], "angles_degrees": {"H–As–O": [90, 96], "O–As–O": [102]}, "centre's_charge_e": {"intrinsic": 0.88, "Bader": 1.49}, "dipole_moment_D": 0.52, "highest_filled_level_eV": -7.49, "orbital_gap_eV": 7.25, "zero_point_energy_kJ_per_mol": 392.4, "entropy_at_298_K_J_per_mol_K": 414, "strongest_harmonic_infrared_bands_[cm⁻¹,km/mol]": [[623, 82], [1091, 148], [1129, 145], [2112, 157], [3000, 83]], "atoms_Å": "As 0.000 0.000 0.000; H 1.162 -0.362 0.936; C -2.420 -0.825 3.165; C -1.222 -1.001 2.268; O -1.264 -0.012 1.250; H -2.405 -1.568 3.965; H -3.345 -0.948 2.599; H -2.424 0.169 3.615; H -1.220 -1.998 1.817; H -0.289 -0.896 2.837; C -2.300 -2.404 -1.167; C -0.954 -1.935 -1.674; O -0.048 -1.679 -0.612; H -2.184 -3.295 -0.548; H -2.958 -2.650 -2.003; H -2.781 -1.629 -0.567; H -1.076 -1.041 -2.300; H -0.491 -2.705 -2.297"}}, {"species": "MeCHO", "name": "acetaldehyde", "formula": "C2H4O", "smiles": "CC=O", "spin": "singlet"}], "run_times": ["search over shapes, conformers and spins, with the learned potential OrbMol-v2, 3 runs (7 to 25 atoms): 18 to 194 s each on 4 vCPUs (AMD EPYC).", "PBE0-D3(BJ) relaxations and vibrations, in the DFT code, 2 runs (18 to 25 atoms): 278 to 409 s each on 8 vCPUs (AMD EPYC).", "single points in four functionals, with PBE0's charges and bond orders, in the DFT code, 3 runs (18 to 25 atoms): 93 to 181 s each on 8 vCPUs (AMD EPYC).", "PBE0-D3(BJ) relaxations and vibrations, in the DFT code (7 atoms): 23 s on 4 vCPUs (AMD EPYC).", "single points in four functionals, with PBE0's charges and bond orders, in the DFT code (7 atoms): 18 s on 4 vCPUs (AMD EPYC).", "CCSD(T) in a triple-zeta basis, and MP2 in a quadruple-zeta one, in the DFT code (25 atoms): 29 s on one H200.", "CCSD(T) in a triple-zeta basis, and MP2 in a quadruple-zeta one, in the DFT code (18 atoms): 288 s on 16 vCPUs (AMD EPYC).", "CCSD(T) in a triple-zeta basis, and MP2 in a quadruple-zeta one, in the DFT code (7 atoms): 10 s on 4 vCPUs (AMD EPYC).", "search for the saddle point, with the learned potential OrbMol-v2 (25 atoms): 953 s on 4 vCPUs (AMD EPYC).", "PBE0-D3(BJ) saddle search and vibrations, in the DFT code (25 atoms): 259 s on 8 vCPUs (AMD EPYC).", "CCSD(T) in a triple-zeta basis, and MP2 in a quadruple-zeta one, in the DFT code (25 atoms): 33 s on one H100."]}